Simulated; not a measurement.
{"material": "amorphous SiO₂/largely crystalline HfO₂ with an oxide layer of 75% La and 25% Rb", "family": "dipole layers between amorphous silica and largely crystalline hafnia", "design": {"dopant": "Rb", "codopant": "La", "share": 75}, "added_cations_1e14_per_cm2": {"La": 5.44, "Rb": 1.81}, "method": "Learned potentials made this structure. NEP89 quenched the two films, and PET-MAD relaxed them, and then, with every mass set to 25 u, melted the middle of the stack at 5000 K, held it at 3200 K for 4.5 ps, cooled it to 1400 K in 9 ps and then to 100 K, and relaxed it. r²SCAN at 500 eV (PAW, Γ point, dipole correction) then relaxed it for up to 12 steps, towards 0.12 eV/Å. Atoms tagged 0 stayed where the potentials put them, and those tagged 2 moved as one body. The undoped stacks' and crystalline oxides' values were calculated beforehand in the DFT code, with the same PAW files. A threshold shift is the vacuum step of a blank, which is the same stack with a layer of HfO₂, less this stack's.", "check_against_measurements": "This method missed its check: for six elements, differences between mean shifts were 0.32 V off, where 0.25 was allowed and predicting no change gives 0.44. That supports a large change's direction, and not its size. The other quantities are unchecked. No measured shift was compared for Rb.", "limits": "There is no silicon channel, gate metal or fixed charge, and the layer was put at the interface by hand. The potentials have no explicit long-range electrostatics. PET-MAD's energies favour large dipoles more than r²SCAN's do, so it probably exaggerates differences between layers. The slab's free faces can set its gap. The melt's height is fixed by an assumed volume for each oxide, which the added thickness mostly repeats.", "note": "This is one small glass. Its step scatters from glass to glass by 0.6 to 1.2 V, depending on the layer, so only the mean of many is a prediction. A state's shares are as the DFT code divides it among the atoms, and another division would give other shares.", "zero_of_the_shifts": "The blank only adds HfO₂ to HfO₂, which should shift nothing, yet its vacuum step lies 0.26 ± 0.05 V from that of the stack with no layer, for an unknown cause. So the zero of these shifts is unsure by about that much, and those from the blank were mostly more negative than the measured ones.", "threshold_shift_of_all_cells_V": {"mean": -1.153, "standard_error": 0.085, "cells": 126, "mean_from_the_stack_with_no_layer": -0.885}, "r2SCAN": {"vacuum_step_hafnia_less_silica_eV": -0.303, "slab_gap_eV": 3.99, "highest_filled_state_shares": {"O": 0.95, "Si": 0.0, "Hf": 0.04, "La": 0.0, "Rb": 0.0}, "lowest_empty_state_shares": {"O": 0.55, "Si": 0.1, "Hf": 0.06, "La": 0.21, "Rb": 0.08}, "threshold_shift_V": -0.493, "largest_force_left_eV_per_angstrom": 0.078, "dopants": {"La": {"effective_coordination_number": 5.33, "oxygen_bond_angstrom": 2.423, "share_of_its_oxygens_on_Si": 0.17, "share_of_its_oxygens_on_Hf": 0.83}, "Rb": {"effective_coordination_number": 5.78, "oxygen_bond_angstrom": 2.962, "share_of_its_oxygens_on_Si": 0.25, "share_of_its_oxygens_on_Hf": 0.75}}, "Si_O_Si_bridges": 47, "oxygens_on_one_Si": 3, "O_O_bonds": 0}, "structure_from_the_learned_potentials": {"cell_angstrom": [10.5, 10.5, 29.0], "elements": "O Si O O Si O O O Si O O O Si Si O O Si O O Si Si Si O O O O O O O Si Si O O Si O Si Si O Si O O O O O O O Si O O Si O Si O Si O Si O O O Si O O O Si O O Si Si O O O O O O Hf O O Hf O Hf O Hf O O Hf O O O O O O Hf O O Hf Hf O O Hf O Hf O O O O O O Hf Hf Hf O Hf O Hf Hf O Hf O O O O Hf O O O Hf Hf O O Hf O O O Hf O O Hf O O O Hf O O O La Rb La O La Rb O O O La O O O La O O La O", "tags": "111010011110011110000000011011011100110100001000111110100110100100001011222122221211212122112121111122112111112221121122112212211222121112221221111111111111111111", "positions_angstrom": [[1.097, 6.371, 12.64], [8.612, 9.876, 11.66], [5.934, 6.131, 8.912], [5.727, 4.44, 7.096], [4.527, 8.555, 11.233], [9.86, 3.636, 5.697], [4.069, 10.345, 7.435], [7.598, 7.637, 10.165], [0.877, 10.317, 12.659], [7.15, 4.08, 9.588], [7.571, 5.945, 12.404], [3.89, 1.062, 5.093], [5.192, 7.603, 5.881], [5.826, 0.97, 10.94], [0.937, 4.592, 9.572], [3.246, 5.736, 8.923], [1.632, 5.957, 9.024], [2.062, 2.992, 5.445], [9.553, 6.292, 5.855], [6.739, 4.906, 8.254], [4.602, 10.347, 5.89], [10.162, 10.208, 6.322], [0.714, 2.523, 7.633], [4.682, 3.587, 5.008], [3.867, 2.398, 7.351], [8.349, 8.458, 12.494], [7.127, 2.31, 11.277], [0.279, 1.008, 5.525], [8.824, 2.134, 9.004], [8.439, 8.594, 9.149], [3.622, 2.554, 5.732], [1.403, 7.151, 10.097], [4.568, 2.018, 11.629], [7.29, 7.377, 11.752], [6.201, 0.14, 6.058], [4.479, 6.776, 8.724], [1.606, 7.528, 11.673], [0.584, 1.817, 10.044], [4.22, 1.172, 8.377], [3.092, 1.317, 9.572], [7.399, 4.626, 5.12], [4.439, 8.884, 5.183], [8.222, 4.952, 7.568], [5.248, 6.187, 5.086], [5.616, 1.182, 9.279], [1.017, 6.368, 7.562], [5.783, 4.693, 5.504], [9.318, 7.638, 8.19], [8.488, 3.789, 14.553], [0.673, 3.367, 10.594], [2.088, 0.676, 12.006], [2.982, 1.744, 11.15], [2.086, 3.157, 11.437], [8.778, 4.847, 6.021], [3.167, 8.013, 11.974], [7.301, 9.563, 6.56], [8.658, 9.953, 5.781], [7.126, 10.484, 11.482], [5.724, 7.777, 12.043], [10.303, 7.266, 6.946], [4.75, 10.133, 11.217], [10.142, 0.188, 7.877], [4.367, 7.405, 7.251], [8.186, 3.008, 10.23], [7.586, 9.566, 8.163], [0.325, 8.695, 6.292], [10.347, 1.604, 8.644], [0.586, 2.57, 6.017], [9.563, 3.577, 11.074], [6.732, 8.081, 6.158], [9.231, 9.572, 10.189], [4.398, 8.018, 9.728], [8.763, 9.489, 21.977], [5.264, 6.766, 22.176], [1.764, 8.241, 23.562], [9.42, 4.479, 17.691], [3.506, 1.845, 23.986], [0.01, 0.404, 22.456], [5.257, 4.237, 21.98], [0.01, 5.653, 22.463], [2.784, 8.624, 16.168], [5.266, 8.24, 23.567], [5.42, 10.004, 17.801], [0.863, 8.007, 18.022], [7.012, 0.402, 22.463], [1.623, 0.051, 18.245], [7.01, 1.842, 23.991], [7.178, 10.268, 15.794], [0.014, 9.536, 23.929], [1.762, 6.766, 22.174], [8.453, 6.437, 16.095], [8.707, 8.424, 20.046], [1.76, 1.517, 22.17], [0.109, 5.122, 20.285], [8.758, 2.989, 23.567], [1.994, 4.399, 19.726], [0.034, 8.014, 20.495], [3.31, 8.376, 19.406], [7.5, 4.456, 16.418], [3.686, 5.651, 20.176], [1.758, 2.988, 23.563], [7.017, 9.536, 23.939], [8.257, 2.861, 19.588], [6.01, 4.861, 15.189], [3.513, 7.096, 23.986], [6.473, 4.818, 18.171], [3.547, 0.345, 20.212], [5.207, 9.671, 19.748], [1.411, 9.245, 19.857], [1.728, 10.337, 16.179], [0.01, 1.842, 23.987], [3.512, 5.653, 22.461], [8.763, 6.767, 22.175], [2.843, 7.407, 17.726], [3.021, 1.596, 18.6], [8.76, 1.519, 22.174], [8.742, 4.756, 19.645], [5.96, 1.904, 14.548], [3.516, 9.539, 23.938], [0.015, 7.094, 23.99], [0.569, 6.087, 15.57], [10.302, 6.318, 17.35], [5.269, 9.487, 21.981], [5.262, 1.515, 22.177], [6.668, 0.412, 20.322], [8.765, 8.24, 23.564], [7.011, 5.652, 22.464], [1.378, 2.806, 18.566], [10.392, 0.963, 16.29], [3.511, 0.403, 22.46], [7.001, 4.285, 23.941], [1.768, 9.488, 21.976], [3.477, 3.04, 19.956], [5.258, 2.99, 23.566], [6.429, 7.997, 19.655], [0.089, 0.244, 20.369], [5.454, 6.196, 19.32], [8.752, 4.239, 21.983], [7.015, 7.092, 23.992], [1.758, 4.237, 21.98], [5.742, 1.168, 16.412], [0.003, 4.284, 23.937], [3.507, 4.288, 23.938], [8.625, 9.562, 18.478], [9.592, 5.985, 13.882], [1.766, 3.574, 15.784], [7.107, 8.382, 17.075], [4.914, 2.152, 18.0], [9.676, 1.348, 18.54], [3.893, 6.842, 14.356], [8.738, 6.795, 18.822], [6.979, 5.41, 20.46], [3.179, 1.144, 16.399], [6.292, 3.734, 13.29], [4.837, 6.935, 17.558], [1.876, 5.574, 17.996], [1.123, 10.269, 14.23], [8.646, 1.319, 14.857], [9.727, 0.305, 12.487], [7.425, 2.337, 16.764], [5.938, 2.805, 19.958], [0.76, 8.886, 11.94]]}, "structure_after_r2SCAN": {"cell_angstrom": [10.5, 10.5, 29.0], "elements": "O Si O O Si O O O Si O O O Si Si O O Si O O Si Si Si O O O O O O O Si Si O O Si O Si Si O Si O O O O O O O Si O O Si O Si O Si O Si O O O Si O O O Si O O Si Si O O O O O O Hf O O Hf O Hf O Hf O O Hf O O O O O O Hf O O Hf Hf O O Hf O Hf O O O O O O Hf Hf Hf O Hf O Hf Hf O Hf O O O O Hf O O O Hf Hf O O Hf O O O Hf O O Hf O O O Hf O O O La Rb La O La Rb O O O La O O O La O O La O", "tags": "111010011110011110000000011011011100110100001000111110100110100100001011222122221211212122112121111122112111112221121122112212211222121112221221111111111111111111", "positions_angstrom": [[1.273, 6.22, 12.52], [8.622, 9.92, 11.596], [5.925, 6.115, 8.918], [5.727, 4.44, 7.096], [4.551, 8.581, 11.205], [9.86, 3.636, 5.697], [4.069, 10.345, 7.435], [7.563, 7.688, 10.115], [0.868, 10.309, 12.65], [7.152, 4.08, 9.576], [7.679, 6.018, 12.276], [3.89, 1.062, 5.093], [5.192, 7.603, 5.881], [5.831, 1.009, 10.912], [0.934, 4.627, 9.609], [3.235, 5.756, 8.942], [1.621, 5.992, 9.044], [2.062, 2.992, 5.445], [9.553, 6.292, 5.855], [6.739, 4.906, 8.254], [4.602, 10.347, 5.89], [10.162, 10.208, 6.322], [0.714, 2.523, 7.633], [4.682, 3.587, 5.008], [3.867, 2.398, 7.351], [8.34, 8.522, 12.454], [7.104, 2.316, 11.231], [0.279, 1.008, 5.525], [8.816, 2.128, 8.97], [8.457, 8.612, 9.133], [3.622, 2.554, 5.732], [1.4, 7.232, 10.074], [4.544, 2.006, 11.583], [7.3, 7.443, 11.699], [6.201, 0.14, 6.058], [4.479, 6.776, 8.724], [1.67, 7.5, 11.671], [0.578, 1.822, 10.033], [4.22, 1.172, 8.377], [3.072, 1.301, 9.539], [7.399, 4.626, 5.12], [4.439, 8.884, 5.183], [8.222, 4.952, 7.568], [5.248, 6.187, 5.086], [5.617, 1.21, 9.246], [1.017, 6.368, 7.562], [5.783, 4.693, 5.504], [9.318, 7.638, 8.19], [8.76, 4.206, 14.442], [0.662, 3.37, 10.595], [2.092, 0.563, 11.902], [2.97, 1.707, 11.124], [2.054, 3.102, 11.447], [8.778, 4.847, 6.021], [3.196, 8.053, 11.944], [7.301, 9.563, 6.56], [8.658, 9.953, 5.781], [7.154, 10.504, 11.354], [5.737, 7.79, 12.025], [10.303, 7.266, 6.946], [4.785, 10.15, 11.194], [10.142, 0.188, 7.877], [4.367, 7.405, 7.251], [8.18, 2.992, 10.201], [7.586, 9.566, 8.163], [0.325, 8.695, 6.292], [10.347, 1.604, 8.644], [0.586, 2.57, 6.017], [9.545, 3.552, 11.049], [6.732, 8.081, 6.158], [9.298, 9.547, 10.164], [4.43, 8.035, 9.705], [9.022, 10.079, 21.754], [5.522, 7.356, 21.953], [2.023, 8.83, 23.339], [9.695, 5.01, 17.503], [3.764, 2.435, 23.763], [0.269, 0.994, 22.233], [5.515, 4.827, 21.756], [0.269, 6.243, 22.24], [3.088, 9.171, 15.993], [5.524, 8.83, 23.343], [5.719, 10.432, 17.55], [1.141, 8.594, 17.813], [7.27, 0.992, 22.24], [1.866, 0.61, 18.084], [7.268, 2.432, 23.768], [7.614, 10.673, 15.625], [0.272, 10.126, 23.706], [2.02, 7.356, 21.951], [8.579, 6.835, 15.88], [8.929, 8.995, 19.853], [2.019, 2.106, 21.947], [0.357, 5.733, 20.053], [9.016, 3.579, 23.344], [2.236, 4.97, 19.516], [0.263, 8.57, 20.276], [3.579, 8.99, 19.213], [7.764, 4.89, 16.268], [3.902, 6.267, 19.962], [2.016, 3.578, 23.34], [7.275, 10.126, 23.716], [8.498, 3.444, 19.413], [6.202, 5.131, 15.072], [3.772, 7.686, 23.763], [6.72, 5.31, 17.994], [3.855, 0.973, 19.986], [5.464, 10.23, 19.522], [1.641, 9.805, 19.676], [1.915, 10.827, 16.069], [0.268, 2.431, 23.764], [3.77, 6.243, 22.238], [9.021, 7.356, 21.952], [3.122, 7.984, 17.558], [3.254, 2.172, 18.351], [9.019, 2.109, 21.95], [8.985, 5.326, 19.448], [6.279, 2.169, 14.381], [3.774, 10.128, 23.714], [0.273, 7.684, 23.767], [0.751, 6.76, 15.392], [10.607, 6.859, 17.218], [5.527, 10.077, 21.758], [5.52, 2.105, 21.954], [6.945, 0.959, 20.091], [9.023, 8.83, 23.34], [7.269, 6.242, 22.241], [1.589, 3.379, 18.404], [10.685, 1.591, 16.141], [3.769, 0.992, 22.237], [7.26, 4.874, 23.717], [2.026, 10.077, 21.753], [3.776, 3.676, 19.626], [5.516, 3.58, 23.342], [6.668, 8.538, 19.442], [0.345, 0.81, 20.169], [5.697, 6.724, 19.128], [9.01, 4.829, 21.759], [7.274, 7.682, 23.768], [2.017, 4.827, 21.757], [6.173, 1.567, 16.279], [0.262, 4.874, 23.713], [3.765, 4.877, 23.714], [8.906, 10.109, 18.29], [9.725, 6.4, 13.764], [1.713, 4.058, 15.607], [7.406, 8.782, 16.892], [5.195, 2.556, 17.773], [9.889, 1.932, 18.36], [4.008, 7.017, 14.423], [8.985, 7.371, 18.568], [7.249, 6.019, 20.245], [3.245, 1.731, 16.192], [6.48, 4.025, 13.19], [5.086, 7.426, 17.359], [2.102, 6.148, 17.778], [1.013, 10.521, 14.21], [9.015, 1.711, 14.665], [9.76, 0.332, 12.369], [7.785, 2.744, 16.639], [6.174, 3.32, 19.732], [0.751, 8.765, 12.166]]}, "run_times": ["melt and quench of 2 cells with the learned potential PET-MAD, 64 runs (162 atoms): 1,971 to 5,144 s each on 4 vCPUs (AMD EPYC, Intel Xeon).", "r²SCAN relaxation, 126 runs (162 atoms): 99 to 1,410 s each on 16 vCPUs (AMD EPYC, Intel Xeon).", "HSE06 single point, 4 runs (162 atoms): 381 to 1,614 s each on 16 vCPUs (AMD EPYC, Intel Xeon)."]}